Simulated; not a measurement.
{"material": "amorphous Sc₀.₅Si₀.₅O₁.₀₇N₀.₄₆ on AlGaAs₂", "family": "amorphous insulators on silicon, germanium and other cubic channels", "design": {"channel": "AlGaAs2", "host": "Sc", "guest": "Si", "share": 0.5, "nitrogen": 0.3}, "what": "one periodic stack of amorphous Sc₀.₅Si₀.₅O₁.₀₇N₀.₄₆ and AlGaAs₂(001), with two interfaces", "formula": "Al24Ga24Sc29As40N29O70Si29", "method": "A stack is periodic, with two abrupt interfaces on AlGaAs₂(001), and has no native oxide, interlayer, hydrogen or fixed charge. Both of the channel's faces end in Al and Ga. The insulator has just enough extra anions to take the electrons of the faces' cut bonds. The channel is an unstrained, ordered cell of eight atoms, and not a random alloy. The insulator was melted and quenched between the faces by the learned potential PET-MAD, with every mass set to 25 u, under restraints that keep the channel whole, its back bonds free of anions, the anions apart and the film unpolarised. Then r²SCAN relaxed it for up to about eight steps at one k-point, with the channel's inner planes held, and lined up the two sides by the potentials at their atoms. The insulator's edges are medians over 6 cells of the glass alone, which PET-MAD quenched and r²SCAN relaxed. They are from PBE0 with 1/ε∞ of exact exchange, in one snapshot of PET-MAD's zero-point and 300 K vibrations. The channel's edges are HSE06's at r²SCAN's lattice, with the valence edge raised as spin–orbit coupling raises r²SCAN's. The code is our DFT code, but for the channel's lattice and spin–orbit shift and the glass's ε∞, which are VASP's.", "check_against_measurements": {"summary": "This method failed its check, against internal photoemission from one group on 12 channels and photoemission from seven groups on silicon. Between channels, a change in the insulator's conduction edge over the channel's valence edge was 0.68 eV off (root mean square), where 0.5 was allowed and predicting no change gives 0.70. A change of insulator was 0.69 eV off for electrons, against 0.64, and 0.87 for holes, against 0.92. Without silica, both were about twice as far off as predicting no change. Against internal photoemission, the conduction edges of insulators other than silica lay 0.5 eV too low on silicon, on average, and 0.5 eV too high on germanium. Barriers for holes were 0.7 eV too high on average, and Al₂O₃'s and HfO₂'s on silicon 0.9 to 2.3 eV too high. Nine of the alloy channels weren't compared, SiGe among them. The channel's gap, which the barrier for electrons subtracts, is unchecked, as are the density, the permittivity and the bonds.", "properties": {}}, "caveats": ["The potential feels no long-range field, and it sets where the ions near the interface end up, and so the interface's dipole. Melting eight pairs again in r²SCAN moved their mean barriers by up to 0.7 eV, and the standard errors leave that out.", "A stack has a gap if r²SCAN gives it over 0.3 eV at its one k-point. The others are averaged in, and the mean is unsound if they are the majority.", "By our own rule, a cell is partly crystallised if its cations' strongest Bragg peak is over half a perfect crystal's. Glassy ones have 0.15 to 0.4 of it, and some lie between.", "The hybrid's gaps of these glasses can miss those of real films by about 2 eV either way. Silica's is 9.9 eV against a measured 8.9 (Afanas'ev and Stesmans, 2000)."], "this_stack": {"electron_barrier_ev": 1.221, "hole_barrier_ev": 2.671, "r2scan_gap_at_one_k_point_ev": 1.941}, "mean_of_all_stacks": {"electron_barrier_ev": 1.538, "hole_barrier_ev": 2.348, "percent_with_a_gap": 100.0}, "partly_crystallised": false, "strongest_bragg_peak_of_the_cations": 0.162, "mean_atom_of_the_channel_faces": {"bonds_to_insulator_anions": 1.938, "bonds_to_insulator_cations": 0.188, "bonds_along_the_face": 0.0, "share_with_under_four_bonds": 0.25}, "largest_force_left_ev_angstrom": 0.142, "quench_ps": 13.8, "structure_from_learned_potential": {"lattice_angstrom": [[11.347, 0.0, 0.0], [0.0, 11.347, 0.0], [0.0, 0.0, 31.936]], "sites_fractional": [["Al", 0.0218, 0.0594, 0.4512], ["Ga", 0.2376, 0.2367, 0.4322], ["Al", 0.9686, 0.4532, 0.4413], ["Ga", 0.2599, 0.788, 0.4484], ["Al", 0.5172, 0.9661, 0.4626], ["Ga", 0.7569, 0.2748, 0.4256], ["Al", 0.4832, 0.5563, 0.4644], ["Ga", 0.7108, 0.7038, 0.4285], ["As", 0.1182, 0.3737, 0.3929], ["As", 0.3901, 0.1107, 0.4036], ["As", 0.1202, 0.8985, 0.4044], ["As", 0.3625, 0.6291, 0.405], ["As", 0.5969, 0.3891, 0.4005], ["As", 0.8721, 0.1166, 0.398], ["As", 0.6123, 0.8716, 0.3984], ["As", 0.8822, 0.616, 0.3995], ["Al", 0.9951, 0.2434, 0.3527], ["Ga", 0.2534, 0.003, 0.3568], ["Al", 0.0053, 0.7582, 0.3578], ["Ga", 0.2507, 0.5023, 0.3554], ["Al", 0.496, 0.2469, 0.3562], ["Ga", 0.746, 0.992, 0.3547], ["Al", 0.4897, 0.7427, 0.3557], ["Ga", 0.7424, 0.4935, 0.355], ["As", 0.1246, 0.125, 0.3109], ["As", 0.3754, 0.375, 0.3109], ["As", 0.1246, 0.625, 0.3109], ["As", 0.3754, 0.875, 0.3109], ["As", 0.6246, 0.125, 0.3109], ["As", 0.8754, 0.375, 0.3109], ["As", 0.6246, 0.625, 0.3109], ["As", 0.8754, 0.875, 0.3109], ["Al", 0.0, 0.0, 0.2665], ["Ga", 0.25, 0.25, 0.2665], ["Al", 0.0, 0.5, 0.2665], ["Ga", 0.25, 0.75, 0.2665], ["Al", 0.5, 0.0, 0.2665], ["Ga", 0.75, 0.25, 0.2665], ["Al", 0.5, 0.5, 0.2665], ["Ga", 0.75, 0.75, 0.2665], ["As", 0.1246, 0.375, 0.2221], ["As", 0.3754, 0.125, 0.2221], ["As", 0.1246, 0.875, 0.2221], ["As", 0.3754, 0.625, 0.2221], ["As", 0.6246, 0.375, 0.2221], ["As", 0.8754, 0.125, 0.2221], ["As", 0.6246, 0.875, 0.2221], ["As", 0.8754, 0.625, 0.2221], ["Al", 0.0, 0.25, 0.1777], ["Ga", 0.25, 0.0, 0.1777], ["Al", 0.0, 0.75, 0.1777], ["Ga", 0.25, 0.5, 0.1777], ["Al", 0.5, 0.25, 0.1777], ["Ga", 0.75, 0.0, 0.1777], ["Al", 0.5, 0.75, 0.1777], ["Ga", 0.75, 0.5, 0.1777], ["As", 0.1246, 0.125, 0.1332], ["As", 0.3754, 0.375, 0.1332], ["As", 0.1246, 0.625, 0.1332], ["As", 0.3754, 0.875, 0.1332], ["As", 0.6246, 0.125, 0.1332], ["As", 0.8754, 0.375, 0.1332], ["As", 0.6246, 0.625, 0.1332], ["As", 0.8754, 0.875, 0.1332], ["Al", 0.003, 0.0036, 0.0861], ["Ga", 0.2447, 0.2484, 0.0868], ["Al", 0.009, 0.488, 0.0867], ["Ga", 0.254, 0.7453, 0.0856], ["Al", 0.5027, 0.9999, 0.0905], ["Ga", 0.7633, 0.2334, 0.0891], ["Al", 0.4935, 0.5092, 0.0895], ["Ga", 0.7532, 0.7446, 0.0897], ["As", 0.1243, 0.3598, 0.0349], ["As", 0.3804, 0.1251, 0.0452], ["As", 0.1295, 0.8721, 0.0393], ["As", 0.3907, 0.6359, 0.0371], ["As", 0.6201, 0.368, 0.0554], ["As", 0.8939, 0.1331, 0.0391], ["As", 0.6295, 0.8766, 0.0487], ["As", 0.8861, 0.6218, 0.0454], ["Al", 0.0661, 0.2582, 0.9581], ["Ga", 0.3052, 0.9592, 0.0056], ["Al", 0.9887, 0.7561, 0.9935], ["Ga", 0.2798, 0.4777, 0.0017], ["Al", 0.497, 0.2694, 0.0048], ["Ga", 0.7867, 0.9694, 0.0077], ["Al", 0.5224, 0.7923, 0.9908], ["Ga", 0.7597, 0.4752, 0.0162], ["N", 0.7224, 0.0186, 0.5604], ["Sc", 0.6559, 0.5268, 0.5276], ["N", 0.2205, 0.2046, 0.8346], ["O", 0.6988, 0.6203, 0.71], ["Sc", 0.0166, 0.9395, 0.8172], ["N", 0.378, 0.6517, 0.8125], ["N", 0.9518, 0.5746, 0.8626], ["O", 0.3889, 0.3066, 0.5636], ["O", 0.1113, 0.1784, 0.464], ["Si", 0.4313, 0.7792, 0.518], ["N", 0.3582, 0.062, 0.5835], ["O", 0.5395, 0.036, 0.9046], ["O", 0.9211, 0.99, 0.7622], ["O", 0.4047, 0.3733, 0.9816], ["Sc", 0.4877, 0.8013, 0.8166], ["N", 0.7607, 0.2051, 0.9133], ["O", 0.9568, 0.1346, 0.6932], ["Si", 0.4293, 0.9306, 0.9151], ["O", 0.6778, 0.9476, 0.4848], ["O", 0.9006, 0.7529, 0.522], ["O", 0.2974, 0.3136, 0.4803], ["O", 0.2264, 0.4773, 0.9457], ["Si", 0.8907, 0.1065, 0.647], ["Sc", 0.2463, 0.8258, 0.8619], ["N", 0.6237, 0.7395, 0.9506], ["O", 0.5062, 0.5384, 0.7518], ["O", 0.1958, 0.473, 0.5504], ["O", 0.3796, 0.6708, 0.6792], ["N", 0.3576, 0.1918, 0.6419], ["Sc", 0.8819, 0.0669, 0.9087], ["Sc", 0.1315, 0.3335, 0.5136], ["N", 0.419, 0.1993, 0.7886], ["Si", 0.2742, 0.9425, 0.5784], ["O", 0.0392, 0.3434, 0.8145], ["O", 0.5874, 0.6903, 0.6407], ["O", 0.2462, 0.8485, 0.6219], ["Si", 0.3743, 0.5393, 0.7757], ["Si", 0.2954, 0.5539, 0.686], ["Si", 0.4515, 0.0738, 0.6272], ["N", 0.4139, 0.8965, 0.9672], ["O", 0.4652, 0.2702, 0.7093], ["N", 0.3995, 0.8589, 0.4748], ["N", 0.3405, 0.8135, 0.5596], ["O", 0.8069, 0.6062, 0.7746], ["N", 0.8595, 0.8415, 0.9789], ["Si", 0.5196, 0.1988, 0.7486], ["O", 0.7237, 0.0205, 0.9552], ["Sc", 0.7343, 0.8273, 0.5379], ["O", 0.7402, 0.8322, 0.7339], ["Si", 0.3543, 0.2973, 0.6797], ["Sc", 0.5267, 0.1212, 0.8435], ["O", 0.7365, 0.4949, 0.625], ["O", 0.4104, 0.6344, 0.509], ["O", 0.3323, 0.0042, 0.7312], ["Sc", 0.1673, 0.3682, 0.7612], ["Sc", 0.8563, 0.3888, 0.599], ["O", 0.757, 0.3882, 0.9701], ["Sc", 0.0828, 0.5457, 0.9227], ["N", 0.8514, 0.362, 0.4613], ["O", 0.0256, 0.1147, 0.9391], ["Si", 0.6439, 0.123, 0.935], ["O", 0.5784, 0.139, 0.6154], ["O", 0.1613, 0.5748, 0.6683], ["Si", 0.7701, 0.7761, 0.943], ["Sc", 0.3544, 0.3588, 0.9216], ["O", 0.0627, 0.6304, 0.7933], ["Sc", 0.5352, 0.6766, 0.7094], ["Sc", 0.0329, 0.6005, 0.5294], ["N", 0.2664, 0.5328, 0.7385], ["Si", 0.9297, 0.4089, 0.6981], ["Si", 0.6503, 0.5961, 0.6081], ["N", 0.4951, 0.9417, 0.6498], ["N", 0.4342, 0.2621, 0.8718], ["O", 0.7788, 0.382, 0.8021], ["Si", 0.2353, 0.7334, 0.5876], ["Si", 0.3534, 0.2831, 0.8283], ["O", 0.147, 0.7392, 0.4884], ["O", 0.7886, 0.8632, 0.8987], ["O", 0.7462, 0.1878, 0.498], ["O", 0.2057, 0.2494, 0.9312], ["O", 0.5613, 0.8002, 0.5366], ["Sc", 0.4443, 0.2666, 0.5054], ["N", 0.5739, 0.0548, 0.737], ["Si", 0.8155, 0.5832, 0.8855], ["Si", 0.4565, 0.9627, 0.7494], ["O", 0.0638, 0.799, 0.856], ["N", 0.1924, 0.6165, 0.8684], ["Si", 0.0737, 0.2034, 0.8201], ["Sc", 0.0473, 0.8489, 0.5194], ["O", 0.1968, 0.3151, 0.6153], ["Sc", 0.6485, 0.9455, 0.6881], ["Sc", 0.4368, 0.7854, 0.6276], ["Sc", 0.1742, 0.1157, 0.893], ["O", 0.7757, 0.4461, 0.8923], ["O", 0.2264, 0.2872, 0.7055], ["O", 0.3618, 0.4378, 0.6657], ["O", 0.5444, 0.5322, 0.5795], ["Sc", 0.1063, 0.2328, 0.6591], ["O", 0.8498, 0.2042, 0.759], ["O", 0.9751, 0.5082, 0.5796], ["N", 0.3217, 0.4318, 0.8129], ["N", 0.0891, 0.1571, 0.7674], ["O", 0.5351, 0.1019, 0.4986], ["O", 0.4976, 0.8238, 0.7436], ["O", 0.7945, 0.4031, 0.7081], ["Sc", 0.0348, 0.1118, 0.5529], ["O", 0.6317, 0.6173, 0.4699], ["O", 0.8067, 0.2014, 0.6174], ["N", 0.0084, 0.0984, 0.8526], ["O", 0.3052, 0.6159, 0.6012], ["O", 0.72, 0.6599, 0.5685], ["O", 0.645, 0.8753, 0.8275], ["N", 0.7037, 0.6658, 0.8625], ["O", 0.1464, 0.9602, 0.5576], ["N", 0.6955, 0.1289, 0.8177], ["Sc", 0.6898, 0.4733, 0.7513], ["Sc", 0.5422, 0.6631, 0.9002], ["O", 0.981, 0.0054, 0.5004], ["Sc", 0.3758, 0.4977, 0.5558], ["N", 0.016, 0.4497, 0.7378], ["O", 0.436, 0.9671, 0.802], ["O", 0.7589, 0.3895, 0.5404], ["Sc", 0.9293, 0.4832, 0.8021], ["O", 0.1969, 0.9332, 0.8148], ["O", 0.6314, 0.288, 0.7589], ["O", 0.051, 0.481, 0.4857], ["Si", 0.3216, 0.5572, 0.8505], ["Si", 0.7513, 0.8064, 0.8528], ["Si", 0.8133, 0.3439, 0.9267], ["N", 0.4398, 0.8115, 0.8807], ["N", 0.9856, 0.3691, 0.6523], ["O", 0.5562, 0.1967, 0.9631], ["O", 0.104, 0.7162, 0.5721], ["O", 0.1911, 0.1953, 0.5529], ["O", 0.4125, 0.528, 0.8893], ["N", 0.7766, 0.0093, 0.6487], ["Si", 0.7427, 0.2451, 0.7904], ["Si", 0.2963, 0.2163, 0.5898], ["O", 0.8364, 0.6485, 0.931], ["O", 0.8545, 0.8546, 0.8213], ["O", 0.0706, 0.6743, 0.9591], ["Sc", 0.264, 0.0722, 0.7832], ["Sc", 0.1228, 0.4807, 0.6116], ["Si", 0.8029, 0.6986, 0.7337], ["Si", 0.7094, 0.0866, 0.6071], ["Si", 0.6755, 0.0689, 0.5132], ["Sc", 0.0808, 0.6173, 0.7291], ["O", 0.2949, 0.9792, 0.8988], ["O", 0.9619, 0.3552, 0.9332], ["O", 0.9328, 0.7001, 0.7136], ["O", 0.0138, 0.1051, 0.6201], ["Sc", 0.7443, 0.9723, 0.7847], ["N", 0.9605, 0.269, 0.5377], ["Si", 0.9578, 0.1197, 0.7456], ["Si", 0.0641, 0.6581, 0.8436], ["Si", 0.8402, 0.3007, 0.5096], ["O", 0.5062, 0.4354, 0.5014]]}, "structure_after_r2scan": {"lattice_angstrom": [[11.347, 0.0, 0.0], [0.0, 11.347, 0.0], [0.0, 0.0, 31.936]], "sites_fractional": [["Al", 0.0259, 0.0622, 0.4517], ["Ga", 0.2396, 0.241, 0.431], ["Al", 0.9696, 0.4529, 0.4413], ["Ga", 0.2577, 0.7894, 0.4508], ["Al", 0.5098, 0.9728, 0.4622], ["Ga", 0.7552, 0.2754, 0.4266], ["Al", 0.4796, 0.5709, 0.4679], ["Ga", 0.7122, 0.7098, 0.4305], ["As", 0.1182, 0.3754, 0.392], ["As", 0.3901, 0.112, 0.4037], ["As", 0.1211, 0.8991, 0.4057], ["As", 0.3606, 0.6327, 0.407], ["As", 0.5971, 0.3894, 0.4012], ["As", 0.8723, 0.1186, 0.3992], ["As", 0.6138, 0.8754, 0.3996], ["As", 0.8815, 0.6184, 0.401], ["Al", 0.9949, 0.2434, 0.3527], ["Ga", 0.2537, 0.0025, 0.3568], ["Al", 0.0049, 0.7583, 0.3582], ["Ga", 0.2518, 0.5038, 0.3553], ["Al", 0.4982, 0.248, 0.3562], ["Ga", 0.7472, 0.9939, 0.3548], ["Al", 0.4908, 0.7448, 0.3566], ["Ga", 0.7428, 0.4939, 0.3556], ["As", 0.1246, 0.125, 0.3109], ["As", 0.3754, 0.375, 0.3109], ["As", 0.1246, 0.625, 0.3109], ["As", 0.3754, 0.875, 0.3109], ["As", 0.6246, 0.125, 0.3109], ["As", 0.8754, 0.375, 0.3109], ["As", 0.6246, 0.625, 0.3109], ["As", 0.8754, 0.875, 0.3109], ["Al", 0.0, 0.0, 0.2665], ["Ga", 0.25, 0.25, 0.2665], ["Al", 0.0, 0.5, 0.2665], ["Ga", 0.25, 0.75, 0.2665], ["Al", 0.5, 0.0, 0.2665], ["Ga", 0.75, 0.25, 0.2665], ["Al", 0.5, 0.5, 0.2665], ["Ga", 0.75, 0.75, 0.2665], ["As", 0.1246, 0.375, 0.2221], ["As", 0.3754, 0.125, 0.2221], ["As", 0.1246, 0.875, 0.2221], ["As", 0.3754, 0.625, 0.2221], ["As", 0.6246, 0.375, 0.2221], ["As", 0.8754, 0.125, 0.2221], ["As", 0.6246, 0.875, 0.2221], ["As", 0.8754, 0.625, 0.2221], ["Al", 0.0, 0.25, 0.1777], ["Ga", 0.25, 0.0, 0.1777], ["Al", 0.0, 0.75, 0.1777], ["Ga", 0.25, 0.5, 0.1777], ["Al", 0.5, 0.25, 0.1777], ["Ga", 0.75, 0.0, 0.1777], ["Al", 0.5, 0.75, 0.1777], ["Ga", 0.75, 0.5, 0.1777], ["As", 0.1246, 0.125, 0.1332], ["As", 0.3754, 0.375, 0.1332], ["As", 0.1246, 0.625, 0.1332], ["As", 0.3754, 0.875, 0.1332], ["As", 0.6246, 0.125, 0.1332], ["As", 0.8754, 0.375, 0.1332], ["As", 0.6246, 0.625, 0.1332], ["As", 0.8754, 0.875, 0.1332], ["Al", 0.0021, 0.005, 0.0862], ["Ga", 0.2441, 0.2492, 0.0871], ["Al", 0.0074, 0.4897, 0.0866], ["Ga", 0.2541, 0.7465, 0.086], ["Al", 0.5016, 0.0009, 0.0903], ["Ga", 0.7636, 0.2343, 0.0895], ["Al", 0.4932, 0.5101, 0.0893], ["Ga", 0.7519, 0.7463, 0.09], ["As", 0.1228, 0.3616, 0.0349], ["As", 0.3791, 0.1276, 0.045], ["As", 0.1291, 0.8739, 0.0403], ["As", 0.3916, 0.6399, 0.0368], ["As", 0.62, 0.3683, 0.0556], ["As", 0.8953, 0.1373, 0.0393], ["As", 0.6311, 0.8804, 0.0484], ["As", 0.8851, 0.6253, 0.0456], ["Al", 0.0668, 0.2651, 0.9591], ["Ga", 0.3023, 0.9629, 0.0053], ["Al", 0.9889, 0.7592, 0.9946], ["Ga", 0.278, 0.4822, 0.0025], ["Al", 0.4959, 0.2725, 0.0052], ["Ga", 0.7887, 0.9744, 0.0082], ["Al", 0.5224, 0.7974, 0.991], ["Ga", 0.7573, 0.4797, 0.0168], ["N", 0.7152, 0.0337, 0.5621], ["Sc", 0.6603, 0.5258, 0.5267], ["N", 0.2185, 0.2151, 0.8349], ["O", 0.6966, 0.625, 0.7092], ["Sc", 0.0153, 0.9491, 0.8177], ["N", 0.3736, 0.663, 0.8139], ["N", 0.9499, 0.585, 0.862], ["O", 0.3869, 0.3071, 0.5642], ["O", 0.1133, 0.184, 0.4634], ["Si", 0.419, 0.7895, 0.5225], ["N", 0.3492, 0.0617, 0.5864], ["O", 0.5407, 0.0426, 0.9054], ["O", 0.9176, 0.0008, 0.7627], ["O", 0.4034, 0.3776, 0.9827], ["Sc", 0.4927, 0.8066, 0.8167], ["N", 0.7625, 0.2122, 0.9136], ["O", 0.9514, 0.1494, 0.695], ["Si", 0.4303, 0.9362, 0.9155], ["O", 0.6622, 0.9473, 0.4895], ["O", 0.8832, 0.7955, 0.5283], ["O", 0.2977, 0.315, 0.4799], ["O", 0.2241, 0.4826, 0.9463], ["Si", 0.8848, 0.1207, 0.649], ["Sc", 0.2504, 0.8325, 0.8594], ["N", 0.6248, 0.7466, 0.9506], ["O", 0.5051, 0.5528, 0.7533], ["O", 0.2059, 0.4784, 0.5501], ["O", 0.3838, 0.6707, 0.6815], ["N", 0.3522, 0.197, 0.6432], ["Sc", 0.8835, 0.0734, 0.9105], ["Sc", 0.1317, 0.3243, 0.5122], ["N", 0.4173, 0.2074, 0.7896], ["Si", 0.2598, 0.9445, 0.5837], ["O", 0.037, 0.354, 0.8158], ["O", 0.5941, 0.6993, 0.6382], ["O", 0.2556, 0.8488, 0.6269], ["Si", 0.3733, 0.5505, 0.7767], ["Si", 0.2975, 0.5587, 0.6871], ["Si", 0.4475, 0.0798, 0.6285], ["N", 0.4137, 0.9006, 0.9673], ["O", 0.4644, 0.2752, 0.71], ["N", 0.3997, 0.8621, 0.4771], ["N", 0.3115, 0.8215, 0.5578], ["O", 0.8035, 0.6148, 0.7741], ["N", 0.8619, 0.8469, 0.9793], ["Si", 0.5182, 0.2063, 0.7499], ["O", 0.7271, 0.0277, 0.9554], ["Sc", 0.7233, 0.8409, 0.5419], ["O", 0.7362, 0.8374, 0.7331], ["Si", 0.3524, 0.3021, 0.6809], ["Sc", 0.5225, 0.1263, 0.8448], ["O", 0.7503, 0.5084, 0.6244], ["O", 0.4104, 0.6441, 0.5132], ["O", 0.3332, 0.0133, 0.7327], ["Sc", 0.1662, 0.3778, 0.762], ["Sc", 0.8605, 0.3952, 0.5972], ["O", 0.7588, 0.3946, 0.9702], ["Sc", 0.0812, 0.5531, 0.9232], ["N", 0.8488, 0.3676, 0.4619], ["O", 0.0272, 0.1211, 0.9404], ["Si", 0.6465, 0.13, 0.9355], ["O", 0.5715, 0.1519, 0.6168], ["O", 0.1648, 0.5839, 0.6685], ["Si", 0.7717, 0.7826, 0.9436], ["Sc", 0.3531, 0.3668, 0.9228], ["O", 0.0623, 0.6414, 0.7931], ["Sc", 0.5348, 0.6908, 0.708], ["Sc", 0.0819, 0.5895, 0.5277], ["N", 0.265, 0.5384, 0.7396], ["Si", 0.928, 0.4201, 0.6981], ["Si", 0.6565, 0.6012, 0.6071], ["N", 0.5017, 0.9499, 0.6496], ["N", 0.4305, 0.267, 0.873], ["O", 0.7754, 0.3937, 0.8028], ["Si", 0.2396, 0.7333, 0.5938], ["Si", 0.3521, 0.2919, 0.8292], ["O", 0.1425, 0.7363, 0.4926], ["O", 0.7912, 0.87, 0.8993], ["O", 0.7451, 0.187, 0.4958], ["O", 0.2063, 0.2555, 0.9321], ["O", 0.534, 0.8145, 0.5532], ["Sc", 0.4435, 0.2747, 0.5055], ["N", 0.5733, 0.0626, 0.7391], ["Si", 0.8146, 0.5909, 0.8855], ["Si", 0.456, 0.9705, 0.7516], ["O", 0.0663, 0.8082, 0.8557], ["N", 0.1904, 0.6239, 0.8691], ["Si", 0.0712, 0.214, 0.8213], ["Sc", 0.0417, 0.8523, 0.5249], ["O", 0.194, 0.3224, 0.6152], ["Sc", 0.6471, 0.9558, 0.6891], ["Sc", 0.4603, 0.8017, 0.6156], ["Sc", 0.1752, 0.1231, 0.8939], ["O", 0.7762, 0.4535, 0.8925], ["O", 0.225, 0.293, 0.707], ["O", 0.3598, 0.441, 0.6664], ["O", 0.5542, 0.526, 0.5809], ["Sc", 0.1048, 0.243, 0.6595], ["O", 0.8457, 0.2139, 0.7611], ["O", 0.9814, 0.5036, 0.5748], ["N", 0.3233, 0.4416, 0.8142], ["N", 0.0851, 0.1678, 0.7686], ["O", 0.53, 0.1112, 0.4984], ["O", 0.4966, 0.8323, 0.7459], ["O", 0.7935, 0.4097, 0.7086], ["Sc", 0.0284, 0.1138, 0.5557], ["O", 0.6292, 0.6274, 0.4723], ["O", 0.8012, 0.2154, 0.6194], ["N", 0.0086, 0.1071, 0.8537], ["O", 0.3312, 0.6271, 0.602], ["O", 0.7147, 0.6645, 0.565], ["O", 0.6463, 0.887, 0.8289], ["N", 0.7033, 0.675, 0.8624], ["O", 0.1243, 0.9596, 0.5696], ["N", 0.6916, 0.1394, 0.8192], ["Sc", 0.6859, 0.4822, 0.7509], ["Sc", 0.5429, 0.6702, 0.9008], ["O", 0.9956, 0.0093, 0.5017], ["Sc", 0.3863, 0.5008, 0.5592], ["N", 0.0151, 0.4592, 0.7381], ["O", 0.4358, 0.9737, 0.8042], ["O", 0.7553, 0.3842, 0.541], ["Sc", 0.9265, 0.4935, 0.8018], ["O", 0.1951, 0.9429, 0.8137], ["O", 0.6288, 0.2971, 0.7599], ["O", 0.0612, 0.4723, 0.4839], ["Si", 0.3198, 0.5657, 0.8516], ["Si", 0.7526, 0.8153, 0.8533], ["Si", 0.8147, 0.3513, 0.9267], ["N", 0.4423, 0.8183, 0.8807], ["N", 0.9875, 0.3824, 0.6525], ["O", 0.5584, 0.2024, 0.9637], ["O", 0.11, 0.6929, 0.5821], ["O", 0.187, 0.1945, 0.5543], ["O", 0.4112, 0.5363, 0.8902], ["N", 0.7722, 0.0228, 0.6497], ["Si", 0.7391, 0.2567, 0.7921], ["Si", 0.2921, 0.2201, 0.5909], ["O", 0.8357, 0.6544, 0.9311], ["O", 0.8544, 0.8636, 0.8215], ["O", 0.0719, 0.6806, 0.9597], ["Sc", 0.2599, 0.0837, 0.7831], ["Sc", 0.117, 0.4909, 0.6124], ["Si", 0.7998, 0.7046, 0.7327], ["Si", 0.7033, 0.1013, 0.6088], ["Si", 0.6678, 0.0757, 0.5142], ["Sc", 0.0805, 0.6275, 0.7289], ["O", 0.2969, 0.9854, 0.8981], ["O", 0.9633, 0.3616, 0.933], ["O", 0.9301, 0.7042, 0.7127], ["O", 0.0075, 0.1193, 0.6224], ["Sc", 0.7418, 0.9849, 0.7859], ["N", 0.9585, 0.268, 0.5369], ["Si", 0.9539, 0.1316, 0.747], ["Si", 0.0637, 0.6671, 0.8437], ["Si", 0.8383, 0.3006, 0.5091], ["O", 0.5028, 0.4451, 0.5029]]}, "definitions": "The barrier for holes is the channel's valence edge less the insulator's, and that for electrons is the insulator's conduction edge less the channel's. By our own rule, the glass's valence edge passes over one filled level for every 20 anions, which in oxides usually puts it 0.2 to 0.7 eV under the highest, and with nitrogen can put it further. Its conduction edge passes over up to as many empty levels that are spread over fewer than ten atoms.", "run_times": ["r²SCAN and HSE06 on the channel's crystal in our DFT code (8 atoms): 41 s on 16 vCPUs (AMD EPYC).", "melt, quench and vibrations of the glass with PET-MAD, 6 runs (116 atoms): 2,148 to 4,333 s each on 4 vCPUs (AMD EPYC).", "r²SCAN relaxation of the glass in our DFT code, 6 runs (116 atoms): 137 to 401 s each on 16 vCPUs (AMD EPYC, Intel Xeon).", "levels of the glass in our DFT code, once with HSE06 and twice with dielectric-dependent PBE0, 6 runs (116 atoms): 233 to 393 s each on 16 vCPUs (AMD EPYC, Intel Xeon).", "melt and quench of the insulator on the channel with PET-MAD, 10 runs (245 atoms): 622 to 1,292 s each on 16 vCPUs (AMD EPYC, Intel Xeon).", "r²SCAN relaxation of the stack in our DFT code, 10 runs (245 atoms): 180 to 632 s each on 16 vCPUs (AMD EPYC, Intel Xeon)."]}